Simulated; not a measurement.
{"material": "amorphous Al₈₀Zr₂₀ oxide", "family": "silicate glasses and oxynitrides", "design": {"base": "Al", "second": "Zr", "second_percent": 20, "third": null, "third_percent": 0, "fourth": null, "fourth_percent": 0, "nitrogen": 0}, "nominal_atomic_percent": {"Al": 30.77, "O": 61.54, "Zr": 7.69}, "method": "One cell of this glass, which learned potentials quenched from the melt and DFT then relaxed. One cell's values scatter about the glass's. Springs kept the hot anions from pairing. So fast a quench leaves more disorder than a real glass has, and the composition may really crystallise or unmix. VASP then calculated the cells in r²SCAN+rVV10 at one k-point, without spin. A cell counts as relaxed if no force is over 0.15 eV/Å. A learned potential proposes how the ions follow a strain or a field, and directions in which it slides are pinned. That can leave one cell's modulus a fifth too high. The moduli are Voigt's averages, an upper bound. Neighbours are counted within 1.32 times the cation's usual distance to its three nearest anions, and their means are over the cations. The mean bond length averages each kind of bond's median. The formation energy is from the elements' crystals and molecules, whose runs had their own cutoff and k-meshes, with no correction. The electrons' responses are plain r²SCAN's. The spectrum is of independent electrons on a finer mesh, with the empty bands raised by HSE06's shift. Tauc's line is fitted where α is 30,000 to 200,000 per cm, and no gap is given where it ends well below the cells' lowest transitions. The index is at 633 nm, from ε∞ in a finite field, with that spectrum's dispersion.", "check_against_measurements": {"summary": "Against measurements on dense films and bulk glasses of oxides and oxynitrides, this method's mean error, and its root-mean-square error in a change, were: density 1% low and 5% (45 cases); Young's modulus 18% low and 21% (29 cases); index 1% high and 3% (34 cases); dielectric constant κ 3% low and 37% (76 cases); Tauc gap 13% low and 23% (31 cases, and 1 with no value). Over amorphous materials of all sorts, they were 1% high and 2% for 50 bond lengths, and 1% high and 13% for 53 coordination numbers. No formation energy or thermal conductivity was compared.", "properties": {"density": {"bar": "met", "least_change_taken_as_resolved": "12%"}, "Young's modulus": {"bar": "missed, with an error in a change of 21% (23% among films), against a bar of 11% and 64% for predicting no change", "least_change_taken_as_resolved": "26%"}, "refractive index": {"bar": "missed, with an error in a change of 4.1% among films, against a bar of 3.5% and 19% for predicting no change", "least_change_taken_as_resolved": "7%"}, "dielectric constant κ": {"bar": "missed, with an error in a change of 37% (45% among films), against a bar of 15% and 90% for predicting no change", "least_change_taken_as_resolved": "57%"}, "Tauc gap": {"bar": "missed, with an error in a change of 23%, against a bar of 9% and 39% for predicting no change", "least_change_taken_as_resolved": "26%"}, "mean bond length": {"bar": "missed, with an error in a change of 2.7% among films, against a bar of 2% and 22% for predicting no change", "least_change_taken_as_resolved": "4%"}, "mean coordination number": {"bar": "missed, with an error in a change of 13% (15% among films), against a bar of 10% and 69% for predicting no change", "least_change_taken_as_resolved": "17%"}}}, "atoms_in_the_cell": {"Al": 30, "O": 61, "Zr": 8}, "density_g_per_cm3": 3.713, "youngs_modulus_gpa": 120.939, "mean_coordination": 4.816, "mean_bond_length_angstrom": 1.878, "formation_energy_ev_per_atom": -3.305, "bulk_modulus_gpa": 72.886, "shear_modulus_gpa": 49.425, "failures": [], "structure_from_the_learned_potential": {"cubic_cell_side_angstrom": 10.441, "positions_angstrom": {"Al": [[9.603, 2.9, 3.872], [7.515, 7.034, 8.807], [1.852, 0.429, 1.075], [0.254, 10.42, 7.795], [9.616, 1.852, 10.106], [6.646, 4.323, 9.21], [6.95, 2.609, 1.23], [9.882, 5.257, 2.396], [3.979, 6.083, 10.331], [5.446, 5.885, 6.435], [3.068, 4.483, 5.56], [6.439, 8.994, 4.283], [2.598, 8.763, 9.243], [5.062, 8.603, 1.991], [9.733, 4.715, 8.791], [0.423, 5.862, 5.117], [0.985, 8.174, 2.668], [4.697, 0.342, 5.276], [8.231, 8.15, 1.561], [5.253, 2.742, 7.048], [5.16, 8.435, 7.324], [0.469, 2.88, 6.258], [2.468, 2.419, 8.047], [7.017, 5.8, 1.008], [9.173, 0.314, 1.779], [8.17, 9.862, 9.34], [7.996, 3.588, 6.593], [7.295, 1.313, 4.306], [10.195, 7.804, 7.691], [0.986, 6.768, 10.341]], "O": [[0.014, 4.174, 5.083], [8.661, 8.33, 8.511], [4.653, 8.398, 3.726], [6.342, 2.494, 2.881], [6.761, 3.143, 7.916], [2.52, 7.145, 3.086], [3.111, 9.861, 5.724], [8.474, 6.379, 1.901], [7.077, 4.978, 5.974], [5.969, 5.447, 2.344], [5.286, 5.335, 9.469], [7.553, 7.512, 4.641], [8.767, 1.407, 3.102], [6.324, 7.113, 7.551], [1.798, 9.963, 2.569], [3.497, 1.306, 4.201], [3.255, 4.891, 1.034], [5.094, 5.963, 4.658], [5.413, 2.061, 0.467], [2.715, 1.909, 1.598], [9.933, 6.921, 6.19], [0.413, 1.737, 4.837], [4.088, 7.19, 6.651], [9.952, 9.482, 6.556], [8.18, 1.569, 0.602], [8.575, 9.544, 0.561], [0.082, 6.329, 8.834], [1.139, 1.403, 7.417], [10.434, 6.575, 3.541], [9.613, 3.607, 7.392], [7.254, 4.139, 0.416], [7.158, 7.277, 0.057], [8.535, 4.372, 3.361], [0.215, 3.548, 2.483], [2.129, 3.438, 6.624], [4.526, 4.329, 6.652], [6.508, 10.267, 9.065], [10.062, 3.509, 10.013], [5.639, 9.388, 5.962], [4.504, 7.224, 1.114], [7.901, 10.032, 4.76], [0.861, 8.168, 0.878], [9.562, 9.041, 2.739], [1.093, 8.726, 4.544], [3.252, 4.159, 3.838], [8.054, 5.345, 8.724], [9.411, 0.615, 8.833], [0.581, 5.482, 0.981], [4.141, 1.805, 8.094], [4.213, 9.107, 8.62], [2.14, 3.15, 9.54], [0.202, 1.005, 0.864], [6.768, 8.592, 2.438], [1.064, 8.894, 8.366], [8.279, 2.494, 5.276], [2.62, 10.356, 10.038], [2.628, 6.997, 9.617], [5.716, 1.716, 5.76], [2.124, 6.008, 5.538], [5.765, 0.245, 3.753], [4.658, 10.173, 1.287]], "Zr": [[1.598, 3.61, 0.929], [7.14, 5.652, 4.019], [3.941, 5.715, 2.834], [9.325, 8.616, 4.845], [1.755, 0.325, 4.442], [4.603, 1.482, 2.453], [3.097, 7.867, 5.005], [4.792, 0.481, 9.714]]}}, "structure_relaxed_by_dft": {"cubic_cell_side_angstrom": 10.4, "positions_angstrom": {"Al": [[9.513, 2.935, 3.842], [7.485, 7.019, 8.765], [1.814, 0.391, 1.087], [0.253, 10.397, 7.765], [9.569, 1.906, 10.087], [6.552, 4.332, 9.152], [6.865, 2.664, 1.267], [9.901, 5.276, 2.361], [3.983, 6.033, 10.137], [5.284, 5.786, 6.696], [3.128, 4.409, 5.401], [6.426, 8.9, 4.203], [2.598, 8.745, 9.185], [5.133, 8.519, 1.875], [9.689, 4.713, 8.784], [0.439, 5.845, 5.096], [1.035, 8.155, 2.694], [4.667, 0.279, 5.247], [8.355, 8.183, 1.577], [5.257, 2.628, 7.041], [5.137, 8.401, 7.311], [0.45, 2.873, 6.194], [2.454, 2.439, 7.956], [7.102, 5.863, 1.095], [9.101, 0.387, 1.786], [8.14, 9.86, 9.285], [7.959, 3.528, 6.677], [7.227, 1.289, 4.355], [10.162, 7.776, 7.686], [0.996, 6.782, 10.331]], "O": [[10.341, 4.182, 5.06], [8.646, 8.311, 8.509], [4.713, 8.226, 3.6], [6.239, 2.555, 2.921], [6.735, 3.033, 7.97], [2.533, 7.101, 3.048], [3.118, 9.75, 5.715], [8.692, 6.427, 1.609], [6.963, 4.908, 6.159], [6.042, 5.623, 2.457], [5.115, 5.297, 8.98], [7.537, 7.405, 4.587], [8.647, 1.445, 3.111], [6.339, 7.139, 7.483], [1.828, 9.933, 2.613], [3.465, 1.302, 4.258], [3.393, 4.814, 0.925], [4.912, 5.91, 4.804], [5.357, 2.066, 0.5], [2.697, 1.873, 1.58], [9.911, 6.88, 6.194], [0.356, 1.734, 4.784], [3.986, 7.13, 6.803], [9.9, 9.459, 6.529], [8.123, 1.66, 0.624], [8.553, 9.57, 0.55], [0.069, 6.32, 8.848], [1.164, 1.377, 7.306], [10.39, 6.589, 3.54], [9.598, 3.564, 7.408], [7.0, 4.223, 0.443], [6.998, 7.228, 0.008], [8.459, 4.465, 3.278], [0.205, 3.555, 2.476], [2.114, 3.423, 6.5], [4.488, 4.147, 6.578], [6.489, 10.267, 8.991], [9.972, 3.578, 10.069], [5.559, 9.219, 5.849], [4.513, 7.146, 1.002], [7.854, 9.954, 4.754], [0.863, 8.196, 0.899], [9.56, 9.07, 2.754], [1.119, 8.647, 4.564], [3.294, 4.09, 3.661], [8.0, 5.31, 8.694], [9.386, 0.668, 8.804], [0.776, 5.494, 1.053], [4.093, 1.755, 8.057], [4.219, 9.094, 8.607], [2.047, 3.125, 9.461], [0.184, 1.036, 0.89], [6.832, 8.564, 2.374], [1.061, 8.874, 8.326], [8.195, 2.551, 5.262], [2.591, 10.324, 9.996], [2.602, 6.989, 9.557], [5.765, 1.586, 5.774], [2.153, 5.928, 5.444], [5.72, 0.209, 3.716], [4.649, 10.106, 1.274]], "Zr": [[1.645, 3.595, 0.939], [7.028, 5.525, 4.231], [3.974, 5.731, 2.73], [9.305, 8.553, 4.834], [1.723, 0.298, 4.499], [4.544, 1.484, 2.478], [3.206, 7.749, 5.001], [4.767, 0.488, 9.699]]}}, "run_times": ["melt and quench on the learned potential PET-MAD-S 1.6, 3 runs (99 atoms): 5,628 to 5,799 s each on 4 vCPUs (Intel Xeon).", "r²SCAN+rVV10 relaxation in VASP, 6 runs (96 to 99 atoms): 187 to 523 s each on 16 vCPUs (AMD EPYC).", "r²SCAN response to a field in VASP, 4 runs (96 to 99 atoms): 640 to 1,398 s each on 16 vCPUs (AMD EPYC, Intel Xeon).", "r²SCAN+rVV10 force constants in VASP, 4 runs (96 to 99 atoms): 363 to 1,020 s each on 16 vCPUs (AMD EPYC, Intel Xeon).", "r²SCAN+rVV10 elastic constants in VASP, 6 runs (96 to 99 atoms): 525 to 881 s each on 16 vCPUs (AMD EPYC, Intel Xeon).", "HSE06 levels in VASP, 4 runs (96 to 99 atoms): 138 to 170 s each on 16 vCPUs (AMD EPYC).", "r²SCAN optical spectrum in VASP, 4 runs (96 to 99 atoms): 312 to 599 s each on 16 vCPUs (AMD EPYC).", "melt and quench on the learned potential PET-MAD-S 1.6 (with VASP's single points, to correct its pressure), 3 runs (96 atoms): 6,686 to 6,760 s each on 4 vCPUs (AMD EPYC)."]}